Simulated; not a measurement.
{"formula": "Re2C", "space_group": "P6_3/mmc", "property": "relaxed structure and ground state", "method": {"name": "r²SCANh", "program": "dft", "in_general": "The crystal is relaxed with density functional theory in a plane-wave PAW code, using r²SCANh, a hybrid of r²SCAN with a tenth of exact exchange, with spin. DFT starts from a learned potential's guess (PET-MAD or PET-OMat) where that lies near the starting structure, and from the starting structure too where the guess goes far. A few collinear magnetic orders are tried wherever a moment survives, and the relaxation keeps the starting symmetry unless such an order lowers it. All this is at 0 K, for perfectly ordered crystals, without zero-point energy, spin–orbit coupling, a Hubbard U or long-range dispersion forces. Here r²SCAN relaxes each crystal first and searches its magnetic orders. r²SCANh then relaxes it again on a coarser k-mesh, and its energy is corrected to the usual mesh by the change that r²SCAN shows between the two. That leaves an error of about 2 meV per atom in an insulator, and up to 20 in a metal. Where both functionals give a crystal no moments and a gap of over 0.15 eV, and r²SCAN shows that the coarser mesh displaces its structure, that is corrected in the same way."}, "notes": ["r²SCANh began from r²SCAN's result, and ran on a coarser k-mesh. Its energy is corrected to the usual mesh by the change that r²SCAN shows between the two, which in a metal leaves it uncertain by 5 to 20 meV per atom."], "structure": {"cell": {"a": 2.84, "c": 9.805}, "sites": [["Re", "4f", "1/3", "2/3", 0.6082], ["C", "2c", "1/3", "2/3", 0.25]], "relaxed_in": "r²SCANh", "starting_structure": "a calculated one from the Materials Project", "before_relaxation": {"space_group": "P6_3/mmc", "cell": {"a": 2.856, "c": 9.863}, "sites": [["Re", "4f", "1/3", "2/3", 0.6083], ["C", "2c", "1/3", "2/3", 0.25]]}}, "values": {"volume_Å3_per_atom": 11.42, "density_g_per_cm3": 18.64, "formation_energy_eV_per_atom": -0.113, "band_gap_eV": 0.0, "magnetic_order": "none"}, "notes_on_the_results": {"notes": ["Relaxed Re₂C: space group P6_3/mmc, 6 atoms in the primitive cell, 11.42 Å³ per atom, 18.64 g/cm³", "Neighbours: Re has 3 C at 2.15 Å and 10 Re (3 at 2.68, 1 at 2.78 and 6 at 2.84 Å). C has 6 Re at 2.15 Å [CRe₆ trigonal prism].", "Formation energy: −0.113 eV per atom, from hcp Re (space group P6_3/mmc) and graphite (space group P6_3/mmc).", "Magnetism: no moments. No lower state with moments came from a search in r²SCAN, or from a start with high spins in r²SCANh.", "r²SCAN had relaxed the crystal to 11.51 Å³ per atom.", "Band gap (r²SCANh): none, so it is a metal."]}, "run_times": {"this_calculation": ["r²SCAN single point, 7 runs (6 atoms): from 3 s (243 k-points) to 11 s (576 k-points, spin-polarised, light settings) on 4 vCPUs, summing to 42 s.", "r²SCAN relaxation, 2 runs (6 atoms): 6 s (676 k-points, 6 steps) and 7 s (1,445 k-points, 4 steps) on 4 vCPUs.", "r²SCANh single point, 3 runs (6 atoms, 243 k-points): from 46 s to 68 s (spin-polarised) on 16 vCPUs, summing to 2.9 min.", "r²SCANh relaxation (6 atoms, 243 k-points, 5 steps): 69 s on 16 vCPUs (AMD EPYC).", "Together these used 68 vCPU-minutes."]}}